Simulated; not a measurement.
{"formula": "Ge2SeS", "space_group": "Pmc2_1", "property": "Bader charges", "method": {"name": "r²SCAN+rVV10, with Bader's analysis of the density", "program": "our DFT code", "known_error": "In our tests on over 100 crystals, our DFT code's and VASP's mean charges of an element differed by 0.01 e in the median, and by about 0.3 e at most, in perchlorates, where our DFT code's match a calculation with all the electrons."}, "notes": ["Sites are numbered by element in the order of the structure's list, and are given only where an element's atoms differ by 0.05 e or more.", "A Bader charge is not an oxidation state: in a salt it's usually smaller, and in an alloy it also counts how the atoms share the space.", "Our own script averages the atoms' charges, and gives any maximum of the density on a bond between two like atoms of a non-metal or metalloid to those atoms.", "The remaining notes are on the crystal's structure and ground state.", "The gap in r²SCAN+rVV10 is typically 20 to 30% too narrow, by our tests."], "structure": {"cell": {"a": 3.703, "b": 4.499, "c": 10.748}, "sites": [["Ge", "2a", 0, 0.1086, 0], ["Ge", "2b", 0.5, 0.3558, 0.2485], ["Se", "2a", 0, 0.2617, 0.7685], ["S", "2b", 0.5, 0.2392, 0.4682]], "relaxed_in": "r²SCAN+rVV10", "starting_structure": "a calculated one from the Materials Project"}, "values": {"mean_charges_e": {"Ge": 0.77, "Se": -0.68, "S": -0.86}, "charges_of_unlike_sites_e": {"Ge1": 0.8, "Ge2": 0.74}, "mean_basin_volumes_Å3": {"Ge": 19.1, "Se": 26.6, "S": 24.7}}, "ground_state": {"method": "r²SCAN+rVV10", "program": "our DFT code", "energy_above_hull_meV_per_atom": 31, "magnetic_order": "none"}, "run_times": {"this_property": ["Our DFT code, r²SCAN+rVV10 single point with Bader charges (8 atoms, 210 k-points): 19 s on 4 vCPUs (AMD EPYC)."]}}